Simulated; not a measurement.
{"formula": "FeS", "space_group": "P4/nmm", "property": "vacancy", "of": {"defect": "S vacancy", "charge": 0}, "method": {"name": "r²SCAN+rVV10 supercell, relaxed in a fixed cell", "program": "dft", "known_error": "In 25 pure metals the vacancy's energy was 0.3 eV from the measured one on average and up to 1.1 eV off, and five vacancies other than O's in compounds with a gap were 0.2 to 1.1 eV too low; no alloy or metallic compound was checked, and of magnetic compounds only two oxides, whose O vacancies were 0.3 and 0.9 eV too high."}, "notes": ["It is in an antiferromagnetic supercell of 64 atoms that repeats every 11.0 Å.", "In the compound the chemical potential of S is at most its element's, and wherever it is lower, the vacancy costs less by as much.", "Only the neutral defect was calculated, though in a crystal with a gap a charged one may cost less.", "The remaining notes are on the crystal's structure and ground state.", "In square sheets of Fe in tetrahedra, r²SCAN gives moments that are too large, and often a gap. Real crystals with such sheets are mostly metals, with smaller moments or, as in FeSe and LiFeAs, no magnetic order.", "r²SCAN+rVV10 can choose the wrong magnetic order, or give one to a crystal that really has none."], "caution": "The crystal's structure or ground state is in some doubt; see the notes after the results.", "structure": {"origin_choice": 2, "cell": {"a": 3.824, "c": 5.024}, "sites": [["Fe", "2a", 0.75, 0.25, 0], ["S", "2c", 0.25, 0.25, 0.2506]], "relaxed_in": "r²SCAN+rVV10", "starting_structure": "a measured one from the Crystallography Open Database"}, "values": {"formation_energy_with_its_atom_put_in_its_element_eV": 3.86, "the_same_with_no_atom_moved_eV": 4.01, "element_as": "orthorhombic S₈ (space group Fddd)", "change_of_net_moment_muB": 0.0}, "ground_state": {"method": "r²SCAN+rVV10", "program": "dft", "energy_above_hull_meV_per_atom": 0, "magnetic_order": "antiferromagnetic"}, "notes_on_the_results": {"notes": ["Relaxing moves the nearest atoms: 4 Fe by between 0.16 Å inwards and 0.22 Å outwards.", "The crystal's gap in r²SCAN+rVV10 is 0.55 eV, and the vacancy leaves no level deep in it, and no free electrons or holes. Its filled levels lie in the valence band or near it, so any electrons that it frees lie that low, which doesn't rule out a deep donor.", "A learned potential (PET-OMat) gave DFT its first guess. It also pushed the atoms around this vacancy to look for other minima, and the lowest that it reached in that way led DFT to the form that counts. Such a search can miss a still lower one. Also relaxed: the same site from its first guess, 0.04 eV higher (its largest move is Fe's 0.09 Å).", "The remaining notes are on the crystal's structure and ground state.", "Its volume ends 8% larger than in the measured structure from which it began, which is beyond the usual error.", "Only estimates put some other structures of this formula higher, so one may still be lower. They rest partly on stored DFT results in the DFT code's r²SCAN, shifted by a fit to the scale of the DFT code's r²SCAN+rVV10, and partly on structures that a learned potential relaxed, and DFT didn't.", "In its magnetic order, a distortion strains the crystal by up to 2.0%, which is averaged out in the structure that is given."]}, "run_times": {"this_property": ["The learned potential PET-OMat, relaxations of a supercell with a vacancy (63 atoms, 1 defect position): 25 s on 16 vCPUs (AMD EPYC).", "r²SCAN+rVV10 relaxation in a fixed cell, 3 runs (2×2×2 k-mesh, spin-polarised): from 50 s (63 atoms, 6 steps) to 2.2 min (63 atoms, 8 steps) on 16 vCPUs (AMD EPYC), summing to 4.2 min.", "r²SCAN+rVV10 single point, 2 runs (8 atoms, spin-polarised): 14 s (256 k-points) and 18 s (64 k-points) on 4 vCPUs (AMD EPYC).", "r²SCAN+rVV10 single point, 3 runs (63 atoms, spin-polarised): from 47 s (2×2×2 k-mesh) to 2.3 min (32 k-points) on 16 vCPUs (AMD EPYC), summing to 4.6 min.", "Together these used 2.5 vCPU-hours.", "Its runs, timed or not, include those on the perfect crystal, but not any shared ones behind its element's energy."]}}